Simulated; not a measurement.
{"formula": "Ag2SnTeSe2", "space_group": "Cmc2_1", "property": "point defect", "of": {"defect": "N on Se's site"}, "method": {"name": "r²SCAN+rVV10 supercell at one k-point, searched from several starting structures in PBEsol, corrected for its size, and set against HSE06's band edges", "program": "VASP 6.6.1, with our DFT code for the band edges and the permittivity, and pydefect 0.10.1 for the correction", "known_error": "Twenty-four acceptors' levels were 0.26 eV from measured ones on average, and mostly too deep; formation energies were 0.5 eV off for Schottky and Frenkel pairs, nearly all in halides, and a like calculation of neutral oxygen vacancies was 0.8 eV off."}, "notes": ["Charges from +1 to −1 were calculated, in a supercell of 48 atoms whose images lie 10.5 Å apart. There, at one mean-value k-point, away from Γ, VASP relaxed eight defect structures with PBEsol, and then, with r²SCAN+rVV10, the best at each charge that the defect held. A relaxation stops, often at its first step in the second functional, once it is predicted to gain under 4 meV more in the first or 8 meV in the second, and that gain is counted. One that runs out of steps may have up to 50 meV left. The size correction (after Kumagai and Oba) uses a static permittivity of 10.7 to 12.9 by axis, from our DFT code's perturbation theory with r²SCAN. That functional gives this crystal a direct gap of only 0.27 eV, so the permittivity is a rough one, from a coarse k-mesh that avoids the points of high symmetry.", "Only the nearest neighbours are listed, so longer bonds may be left out.", "The remaining notes are on the crystal's structure and ground state.", "The ground state's two gaps alone don't show whether spin–orbit coupling has inverted the bands.", "r²SCAN+rVV10 puts Cu's and Ag's filled d levels too high, so such a compound's gap is typically 0.6 to 1.1 eV too narrow, and can close."], "caution": "Some of these results are doubtful; see the notes after them.", "structure": {"cell": {"a": 12.781, "b": 7.557, "c": 7.246}, "sites": [["Ag", "8b", 0.1724, 0.1549, 0], ["Sn", "4a", 0, 0.3161, 0.4534], ["Te", "4a", 0, 0.3271, 0.8446], ["Se", "8b", 0.1682, 0.1672, 0.3611]], "relaxed_in": "r²SCAN+rVV10", "starting_structure": "a calculated one from the Alexandria database"}, "values": {"stable_charges": null, "transition_levels": null, "formation_energy_with_fermi_level_at_valence_band_top_eV": null, "formation_energy_with_fermi_level_in_mid_gap_eV": null}, "ground_state": {"method": "r²SCAN+rVV10", "program": "our DFT code", "energy_above_hull_meV_per_atom": 61, "magnetic_order": "none"}, "notes_on_the_results": {"notes": ["The band edges are HSE06's, by our DFT code, 0.7 eV apart. Aligned by the mean electrostatic potential, HSE06's valence-band top lies 0.31 eV below r²SCAN+rVV10's, and its conduction-band bottom 0.21 eV above r²SCAN+rVV10's, whose gap is 0.22 eV with the supercell's settings. These values leave out spin–orbit coupling, which narrows the ground state's gap by 0.09 eV. Unless it is said below, a deep level stays put while those edges move, so its depth changes by that edge's shift.", "The defect's levels aren't settled, since at a charge of +1 the whole cell rearranged. Started from the same rearrangement, the perfect supercell gains nothing that matters in PBEsol, so the rearrangement is the defect's own, and reaches too far for this cell.", "The study goes on without counting those runs of the defect, so none of the numbers below is settled. That leaves no calculated state at a charge of +1, though one there may be stable. It may lie far lower, so any formation energy below may be far too high, and any charge beyond those that were calculated is a guess. As the Fermi level rises through the gap, the defect's charge goes from 0 to −1. (0/−1) lies 0.09 eV above the valence-band top and 0.66 eV below the conduction-band bottom. At a charge of 0 the hole has a wide orbital made of the band's own states, so that hole's energy is counted from the valence-band top, and moves with it from r²SCAN to HSE06. But one of the defect's orbitals is on the border between those that move with their band edge and those that don't, which leaves its acceptor level (between 0.09 and 0.40 eV above the valence-band top) unsettled.", "At a charge of −1, it has 1 Sn at 1.98 Å and 3 Ag at 2.18 Å, where Se had 1 Sn at 2.52 Å and 3 Ag at 2.63 Å. At a charge of 0, with one unpaired electron, it has 1 Sn at 2.00 Å and 3 Ag at 2.18 Å, where Se had 1 Sn at 2.52 Å and 3 Ag at 2.63 Å, and lies 0.3 Å off the site.", "Formation energy, not settled: 3.62 eV with the Fermi level in mid-gap (3.90 eV at the valence-band top and 3.24 eV at the conduction-band bottom), under the conditions of growth that favour the defect most, with chemical potentials, counted from the elements at 0 K, of −1.03 eV for N and −0.35 eV for Se, in equilibrium with N₂ gas at 1000 K and 1 bar, solid Ag₂Te from the Materials Project, solid SnSe₂ from the Materials Project, solid AgSnSe₂ from the Materials Project and solid AgSnTe₂ (structure by analogy). These energies put the crystal 61 meV per atom above its competing phases of other formulas, so it is taken as level with them, which narrows the chemical potentials' range or fixes them.", "At a charge of +1 at least one starting structure didn't settle, or rearranged the whole cell, and is left out.", "These further numbers aren't settled. A state at a charge of +1 isn't counted, since the whole cell rearranged. If it is counted, then by r²SCAN+rVV10's own states, at +1, 0 and −1, the uncounted state at a charge of +1 misses being stable by 0.79 eV."]}, "run_times": {"this_property": ["Our DFT code, r²SCAN single point, 2 runs (12 atoms): 8 s (36 k-points) and 26 s (5×5×5 k-mesh) on 4 vCPUs.", "Our DFT code, r²SCAN single point with band energies, 3 runs (12 atoms, 72 k-points): from 17 s (bands at 4 k-points) to 1.8 min (bands at 76 k-points) on 4 vCPUs (Intel Xeon), summing to 2.4 min.", "Our DFT code, HSE06 single point with band energies, 2 runs (12 atoms, 60 k-points): 3.6 min (bands at 2 k-points) and 4.6 min (bands at 5 k-points) on 16 vCPUs (AMD EPYC).", "Our DFT code, HSE06 single point (12 atoms, 60 k-points): 3.1 min on 16 vCPUs (AMD EPYC).", "Our DFT code, r²SCAN single point with band energies (12 atoms, 64 k-points, bands at 4 k-points): 22 s on 4 vCPUs (AMD EPYC).", "Our DFT code, r²SCAN DFPT permittivity and Born charges with their ground state (12 atoms, 3×3×3 k-mesh): 4.0 min on 16 vCPUs (AMD EPYC).", "Our DFT code, r²SCAN DFPT Γ-point phonons with their ground state (12 atoms, 3×3×3 k-mesh): 17 min on 16 vCPUs (AMD EPYC).", "pydefect, finite-size charge corrections, 8 runs: 2 to 3 s each on 4 vCPUs (AMD EPYC), summing to 21 s.", "Its runs, timed or not, include those on the perfect crystal, and any on an element, but not those behind its hull of competing phases."]}}